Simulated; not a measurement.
{"formula": "SrNiCuIn", "space_group": "R3m", "property": "optical response and colour of a metal", "method": {"name": "r²SCAN", "program": "dft", "known_error": "In our tests on 21 metals, its reflectance near 633 nm missed the measured one by 4 percentage points in the median, but by 19 to 28 in copper, TiN and AuAl₂, and in an earlier test by 38 in VN."}, "notes": ["The spectrum is that of independent particles, without local fields or spin–orbit coupling. The free electrons' damping isn't calculated, but taken as 0.1 eV. The transitions between bands are smeared by 0.1 eV, and their lifetimes, which would smooth peaks and dips, are left out.", "A reflectance is a flat surface's at normal incidence, and the colour is that of its mirror reflection in daylight. They and ε are means over polarisations. The film is free-standing and has that mean ε, and the sunlight is AM1.5G. The sphere is far smaller than the wavelength, and a value for a range is a mean over photon energy. The dip is the lowest clear local minimum from 390 to 750 nm, and its place is only rough.", "r²SCAN puts the filled d bands of Cu too high, so any transitions from them begin too low, in a true metal by some tenths of an eV.", "The lowest plasmon is taken as the first energy at which ε₁ rises through zero with an ε₂ under 2, or under 5 if that zero is sharp. The strongest peak of energy loss can lie far higher. Over 8 eV ε₁ often grazes zero, so the plasmon can be many eV wide, and another zero could have counted. Its energy hasn't been tested against measurement."], "values": {"unscreened_plasma_energy_of_free_electrons_eV": 5.34, "least_unscreened_plasma_energy_over_polarisations_eV": 3.07, "polarisation_of_plasmon_and_onset": "across c", "lowest_plasmon_eV": 10.86, "interband_onset_eV": null, "reflectance_percent": {"450 nm": 49, "550 nm": 46, "633 nm": 55, "650 nm": 55}, "permittivity_at_633_nm": {"ε1": -4.4, "ε2": 9.3}, "dip_in_reflectance": {"wavelength_nm": 530, "reflectance_percent": 44}, "interband_ε2": {"0.5 eV": 25, "0.75 eV": 12, "1 eV": 13, "1.25 eV": 10, "1.5 eV": 8.4, "2 eV": 8.6, "3 eV": 5.9, "5 eV": 3.6}, "plasmonic_quality_−ε1/ε2_at_633_nm": 0.48, "colour_CIELAB": {"L*": 75, "a*": 7, "b*": 0, "C*": 7}, "sunlight_absorbed_by_an_opaque_piece_percent": 39, "daylight_through_a_10_nm_film_percent": 45, "width_of_hyperbolic_range_eV": 0.0, "absorption_of_a_small_sphere_in_water_um2_per_um3": {"400 to 700 nm": 30, "700 to 1350 nm": 7.4}, "mean_interband_ε2_from_800_to_2500_nm": 12}, "structure": {"cell": {"a": 4.432, "c": 15.805}, "sites": [["Sr", "3a", 0, 0, 0], ["Ni", "3a", 0, 0, 0.1847], ["Cu", "3a", 0, 0, 0.8114], ["In", "3a", 0, 0, 0.5065]], "relaxed_in": "r²SCAN", "starting_structure": "a calculated one from the Alexandria database"}, "ground_state": {"method": "r²SCAN", "program": "dft", "energy_above_hull_meV_per_atom": 81, "magnetic_order": "none"}, "notes_on_the_results": {"notes": ["The free electrons' plasma energy is 5.34 eV (6.2 across c and 3.1 along c). The plasmon is given for light polarised across c, where the crystal conducts best. That polarisation's ε₁ first rises through zero at 3.76 eV, but with an ε₂ of 3.6 that is too damped to count as a plasmon. With such a loss a zero counts only if its width is under a fifth of its energy, and this one's width is 0.99 eV. The lowest zero that is sharp, or has little loss, is the plasmon at 10.86 eV.", "Up to 8 eV, the mean ε₂ of the transitions between bands has local peaks of 6.4 at 4.3 eV and 5.1 at 5.8 eV. For light polarised across c, the ε₂ of the transitions between bands is already over 1 at 0.3 eV, the lowest energy that is looked at, so no onset is given. A clear window, in which it stays under 1 just above the plasmon, is looked for only where the plasmon lies under 5 eV.", "At 633 nm, by axis, ε is −7.5 + 9.0i across c and 1.7 + 9.8i along c. Depending on the polarisation, it reflects 63% across c and 39% along c, a contrast of 24 points.", "Between 0.5 and 5 eV, a small sphere of it in water absorbs with its most prominent peak at 4.92 eV, where its cross-section for each volume is 100 μm² per μm³ and ε is −1.8 + 3.3i for the polarisation that absorbs most. The sphere's plasmon needs ε₁ near −3.5 and a small ε₂.", "From 1.48 eV to 3.75 eV, ε₁ is negative for one polarisation and positive for another, and that is the widest of several such stretches. But to count as hyperbolic it has to be larger in size than ε₂ in both, and no such range is 0.05 eV wide. Within that stretch it comes nearest at 2.84 eV, where ε is −5.2 + 6.3i across c and 2.4 + 6.9i along c."]}, "run_times": {"this_property": ["r²SCAN single point with independent-particle optics (4 atoms, 700 k-points, 175-point k-mesh for the optics, 67 bands, k·p interpolation between the k-points): 45 s on 4 vCPUs (AMD EPYC)."]}}